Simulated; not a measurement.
{"material": "Ni₂B on H-terminated diamond(111)", "family": "contacts to diamond", "design": {"semiconductor": "diamond", "face": "(111)", "contact": "Ni2B", "termination": "H"}, "name": "Ni₂B on H-terminated diamond(111)", "semiconductor": "diamond", "semiconductor_face": "(111)", "contact": "Ni2B", "contact_structure": "relaxed from COD 1511265", "contact_space_group": "I4/mcm", "spin": "none, so any magnetic order is left out", "terminating_element": "H", "segregated_element": null, "method": "Periodic cells of alternating semiconductor and contact, each with two interfaces and its own orientation of the contact, which takes the strain. The learned potential PET-MAD chose each cell's endings and arrangement. Our DFT code then relaxed all but the semiconductor's middle in r²SCAN (PAW, 480 eV). A barrier joins r²SCAN's Fermi level to the bulk's HSE06 band edges through the electrostatic potential in that middle, with spin–orbit coupling in the valence edge. It and the interface energy are means of the cell's two interfaces. The interface energy is against the bulk semiconductor and the strained contact, whose strain energy is the learned potential's, at the chemical potentials given, which are in the middle of any range that is left free, and against the pure element for any added atoms. That with no reservoir has each cell at the potentials that favour it least, of those that the two crystals allow. A relaxation has settled once its forces are under 0.12 eV/Å and the next step promises under 0.03 eV, or once they are under 0.35 eV/Å and two steps have gained under 0.03 eV.", "check_against_measurements": {"summary": "This method failed its comparison with measurements on such contacts. Against published hole barriers of 38 contacts on bare or terminated diamond, it was 0.62 eV off (root mean square), and 0.31 eV too high on average. The difference between two contacts or terminations was 0.66 eV off, which ties with the 0.67 eV of predicting none. Compounds and interface energies are unchecked. That comparison came before terminated faces were made to keep their order, and a rerun of most of those cases was no better. The calculated gap is 5.30 eV, against a measured 5.47 (as quoted by Baumann and Nemanich, Journal of Applied Physics 83, 2072, 1998). So these values are this method's, and aren't known to be a real contact's.", "properties": {}}, "notes": ["with one cell, the barrier is that of the arrangement found, and another search could give a different one", "every interface is clean and at 0 K; the search lets the outer 3 to 4 Å of each crystal mix, which for a reactive metal can take up most or all of the contact, as that may be only 11 Å thick", "the search is short and can miss the lowest arrangement, and the barriers have no image lowering or band bending", "the k-mesh is shifted to leave out the zone's centre, so states at a band's very edge aren't sampled; a negative barrier means that the Fermi level lies in the band, and its size is rough", "VASP supplied the band edges' small steps from the k-mesh to the true extrema, and the spin–orbit shift", "each face has one terminating atom for each of its outer atoms, and the search favoured arrangements that keep that layer on it under the contact"], "electron_barrier_eV": 4.34, "hole_barrier_eV": 0.95, "hse06_band_gap_eV": 5.3, "interface_energy_J_per_m2": 1.52, "interface_energy_with_no_reservoir_J_per_m2": 1.84, "values_are": "means over the cells", "cells_without_a_result": 0, "barrier_standard_error_eV": 0.14, "barrier_standard_error_is": "from the 0.14 eV by which such a contact's cells usually scatter", "chemical_potentials_against_the_elements_eV": {"C": 0.0, "Ni": -0.22, "B": -0.43}, "cells": [{"contact_face": "(100)", "contact_strains_percent": [3.5, 2.2], "area_angstrom2": 22.0, "formula": "C80H8B10Ni24", "electron_barrier_eV": 4.34, "hole_barrier_eV": 0.95, "interface_energy_J_per_m2": 1.52, "k_mesh": [6, 6, 1], "largest_force_eV_per_angstrom": 0.187, "relaxation_settled": true, "thickest_mixed_layer_angstrom": 0.0, "contact_atoms": 34, "contact_atoms_over_3.6_angstrom_from_the_semiconductors": 30, "structure_from_the_learned_potential": {"lattice_angstrom": [[0.0, 4.361, 0.0], [-5.035, 0.0, 0.0], [2.493, 0.642, 37.883]], "species": ["Ni", "Ni", "Ni", "Ni", "B", "B", "Ni", "Ni", "Ni", "Ni", "H", "H", "H", "H", "C", "C", "C", "C", "C", "C", "C", "C", "C", "C", "C", "C", "C", "C", "C", "C", "C", "C", "C", "C", "C", "C", "C", "C", "C", "C", "C", "C", "C", "C", "C", "C", "C", "C", "C", "C", "C", "C", "C", "C", "C", "C", "C", "C", "C", "C", "C", "C", "C", "C", "C", "C", "C", "C", "C", "C", "C", "C", "C", "C", "C", "C", "C", "C", "C", "C", "C", "C", "C", "C", "C", "C", "C", "C", "C", "C", "C", "C", "C", "C", "H", "H", "H", "H", "Ni", "Ni", "Ni", "Ni", "B", "B", "Ni", "Ni", "Ni", "Ni", "B", "B", "Ni", "Ni", "Ni", "Ni", "B", "B", "Ni", "Ni", "Ni", "Ni", "B", "B"], "cartesian_positions_angstrom": [[-4.817, 2.216, -16.751], [-1.509, 4.397, -16.752], [-4.013, 4.395, -15.97], [-2.31, 2.216, -15.969], [-0.645, 1.122, -15.153], [-0.645, 3.307, -15.153], [-4.026, 2.214, -14.348], [-2.298, 4.395, -14.348], [-1.396, 2.214, -13.677], [-4.929, 4.395, -13.674], [-1.245, 2.165, -11.63], [-0.002, -0.012, -11.628], [-2.515, 4.351, -11.62], [-3.78, 2.178, -11.612], [-2.523, 4.357, -10.515], [-3.782, 2.178, -10.507], [-1.268, 2.176, -10.506], [-0.005, -0.003, -10.503], [-0.009, 2.903, -10.028], [-1.266, 0.723, -10.026], [-3.78, 0.723, -10.025], [-2.523, 2.906, -10.024], [-0.007, 2.908, -8.477], [-1.264, 0.724, -8.476], [-2.525, 2.906, -8.476], [-3.784, 0.724, -8.477], [-2.524, 1.452, -7.961], [-3.784, 3.631, -7.962], [-1.266, 3.631, -7.963], [-0.006, 1.454, -7.964], [-2.523, 1.448, -6.42], [-1.265, 3.631, -6.426], [-3.779, 3.634, -6.423], [-5.043, 1.452, -6.426], [-2.52, -0.005, -5.905], [-3.783, 2.178, -5.909], [-1.266, 2.18, -5.906], [-5.042, 4.358, -5.913], [-0.003, 4.353, -4.369], [-3.78, 2.179, -4.366], [-2.521, -0.005, -4.366], [-1.261, 2.179, -4.364], [-3.779, 0.723, -3.849], [-0.003, 2.901, -3.845], [-1.262, 0.723, -3.85], [-2.52, 2.903, -3.85], [-3.777, 0.727, -2.313], [0.0, 2.907, -2.313], [-1.259, 0.727, -2.313], [-2.518, 2.907, -2.313], [-2.518, 1.454, -1.799], [-3.777, 3.634, -1.799], [0.0, 1.454, -1.799], [-1.259, 3.634, -1.799], [-2.518, 1.454, -0.257], [-3.777, 3.634, -0.257], [0.0, 1.454, -0.257], [-1.259, 3.634, -0.257], [-1.259, 2.18, 0.257], [-2.518, 4.361, 0.257], [-3.777, 2.18, 0.257], [0.0, 4.361, 0.257], [-1.259, 2.18, 1.799], [-2.518, 4.361, 1.799], [-3.777, 2.18, 1.799], [0.0, 4.361, 1.799], [0.0, 2.907, 2.313], [-1.259, 0.727, 2.313], [-2.518, 2.907, 2.313], [-3.777, 0.727, 2.313], [0.002, 2.907, 3.85], [-1.26, 0.731, 3.851], [-2.518, 2.906, 3.848], [-3.776, 0.727, 3.851], [-5.034, 1.454, 4.366], [-2.519, 1.455, 4.367], [-1.26, 3.634, 4.357], [-3.774, 3.632, 4.361], [-0.004, 1.452, 5.909], [-1.263, 3.631, 5.901], [-2.521, 1.455, 5.908], [-3.779, 3.634, 5.902], [-0.004, 4.357, 6.414], [-1.261, 2.18, 6.416], [-3.78, 2.18, 6.412], [-2.52, -0.0, 6.416], [-0.005, -0.0, 7.96], [-3.779, 2.182, 7.959], [-2.516, -0.002, 7.964], [-1.258, 2.18, 7.962], [-3.78, 0.726, 8.431], [-0.001, 2.908, 8.446], [-1.26, 0.727, 8.446], [-2.519, 2.905, 8.437], [-0.006, 2.903, 9.551], [-1.248, 0.729, 9.551], [-3.765, 0.742, 9.557], [-2.524, 2.92, 9.564], [-3.939, 0.684, 11.611], [-2.436, 2.865, 11.61], [-4.842, 2.863, 12.28], [-1.534, 0.684, 12.282], [-3.19, 1.776, 13.087], [-3.189, 3.953, 13.088], [-1.522, 2.864, 13.906], [-4.854, 0.683, 13.905], [-4.052, 2.863, 14.688], [-2.324, 0.683, 14.687], [-0.672, 3.951, 15.497], [-0.672, 1.773, 15.497], [-2.31, 2.861, 16.32], [-4.066, 0.681, 16.319], [-1.543, 0.68, 17.089], [-4.83, 2.861, 17.091], [-3.189, 1.767, 17.908], [-3.189, 3.954, 17.909], [-4.832, 0.679, 18.73], [-1.545, 2.86, 18.729], [-4.064, 2.859, 19.498], [-2.308, 0.679, 19.5], [-0.671, 3.945, 20.32], [-0.67, 1.771, 20.321]]}, "structure_relaxed_in_r2scan": {"lattice_angstrom": [[0.0, 4.361, 0.0], [-5.035, 0.0, 0.0], [2.478, 0.671, 37.88]], "species": ["Ni", "Ni", "Ni", "Ni", "B", "B", "Ni", "Ni", "Ni", "Ni", "H", "H", "H", "H", "C", "C", "C", "C", "C", "C", "C", "C", "C", "C", "C", "C", "C", "C", "C", "C", "C", "C", "C", "C", "C", "C", "C", "C", "C", "C", "C", "C", "C", "C", "C", "C", "C", "C", "C", "C", "C", "C", "C", "C", "C", "C", "C", "C", "C", "C", "C", "C", "C", "C", "C", "C", "C", "C", "C", "C", "C", "C", "C", "C", "C", "C", "C", "C", "C", "C", "C", "C", "C", "C", "C", "C", "C", "C", "C", "C", "C", "C", "C", "C", "H", "H", "H", "H", "Ni", "Ni", "Ni", "Ni", "B", "B", "Ni", "Ni", "Ni", "Ni", "B", "B", "Ni", "Ni", "Ni", "Ni", "B", "B", "Ni", "Ni", "Ni", "Ni", "B", "B"], "cartesian_positions_angstrom": [[-4.811, 2.201, -16.754], [-1.479, 4.381, -16.754], [-3.976, 4.381, -15.972], [-2.314, 2.201, -15.972], [-0.627, 1.109, -15.179], [-0.627, 3.291, -15.179], [-4.011, 2.2, -14.341], [-2.279, 4.38, -14.341], [-1.379, 2.2, -13.701], [-4.911, 4.38, -13.7], [-1.258, 2.183, -11.629], [-0.011, 0.002, -11.628], [-2.521, 4.364, -11.624], [-3.777, 2.179, -11.627], [-2.518, 4.359, -10.518], [-3.777, 2.179, -10.521], [-1.258, 2.183, -10.508], [0.001, -0.0, -10.508], [0.003, 2.907, -10.03], [-1.26, 0.728, -10.034], [-3.776, 0.727, -10.032], [-2.52, 2.906, -10.031], [-0.0, 2.905, -8.477], [-1.259, 0.726, -8.479], [-2.517, 2.906, -8.478], [-3.775, 0.726, -8.48], [-2.517, 1.452, -7.969], [-3.777, 3.635, -7.967], [-1.258, 3.634, -7.965], [0.0, 1.45, -7.967], [-2.519, 1.457, -6.426], [-1.258, 3.632, -6.421], [-3.778, 3.634, -6.423], [-5.036, 1.453, -6.422], [-2.518, 0.003, -5.915], [-3.777, 2.181, -5.91], [-1.26, 2.179, -5.909], [-5.036, 4.36, -5.909], [0.0, 4.364, -4.368], [-3.776, 2.181, -4.368], [-2.519, 0.002, -4.371], [-1.261, 2.181, -4.368], [-3.776, 0.729, -3.855], [-0.001, 2.909, -3.858], [-1.259, 0.728, -3.855], [-2.518, 2.91, -3.856], [-3.777, 0.727, -2.313], [0.0, 2.907, -2.313], [-1.259, 0.727, -2.313], [-2.518, 2.907, -2.313], [-2.518, 1.454, -1.799], [-3.777, 3.634, -1.799], [0.0, 1.454, -1.799], [-1.259, 3.634, -1.799], [-2.518, 1.454, -0.257], [-3.777, 3.634, -0.257], [0.0, 1.454, -0.257], [-1.259, 3.634, -0.257], [-1.259, 2.18, 0.257], [-2.518, 4.361, 0.257], [-3.777, 2.18, 0.257], [0.0, 4.361, 0.257], [-1.259, 2.18, 1.799], [-2.518, 4.361, 1.799], [-3.777, 2.18, 1.799], [0.0, 4.361, 1.799], [0.0, 2.907, 2.313], [-1.259, 0.727, 2.313], [-2.518, 2.907, 2.313], [-3.777, 0.727, 2.313], [-0.004, 2.905, 3.855], [-1.26, 0.726, 3.856], [-2.518, 2.907, 3.857], [-3.779, 0.726, 3.857], [-5.037, 1.453, 4.37], [-2.52, 1.452, 4.37], [-1.259, 3.634, 4.372], [-3.78, 3.632, 4.368], [-0.0, 1.452, 5.912], [-1.26, 3.632, 5.914], [-2.521, 1.451, 5.913], [-3.78, 3.634, 5.91], [-0.002, 4.36, 6.425], [-1.261, 2.178, 6.424], [-3.778, 2.181, 6.424], [-2.52, -0.003, 6.422], [-0.003, 0.0, 7.978], [-3.78, 2.178, 7.979], [-2.52, -0.004, 7.977], [-1.261, 2.176, 7.977], [-3.778, 0.724, 8.456], [-0.003, 2.906, 8.462], [-1.264, 0.724, 8.469], [-2.519, 2.902, 8.458], [0.001, 2.907, 9.568], [-1.274, 0.726, 9.574], [-3.773, 0.719, 9.576], [-2.525, 2.895, 9.577], [-3.935, 0.695, 11.64], [-2.431, 2.876, 11.639], [-4.836, 2.876, 12.28], [-1.532, 0.695, 12.28], [-3.184, 1.786, 13.118], [-3.184, 3.964, 13.118], [-1.497, 2.874, 13.911], [-4.87, 0.694, 13.911], [-4.036, 2.874, 14.692], [-2.333, 0.693, 14.692], [-0.667, 3.964, 15.514], [-0.666, 1.783, 15.514], [-2.307, 2.873, 16.318], [-4.062, 0.692, 16.318], [-1.535, 0.692, 17.092], [-4.834, 2.873, 17.092], [-3.185, 1.782, 17.909], [-3.184, 3.963, 17.909], [-4.834, 0.692, 18.725], [-1.535, 2.872, 18.725], [-4.062, 2.872, 19.5], [-2.307, 0.692, 19.5], [-0.667, 3.962, 20.304], [-0.667, 1.782, 20.304]]}}], "notes_on_the_results": {"notes": ["the search could add or remove atoms at the chemical potentials given, as if from a reservoir, and the interface energy includes what that gained; had the two crystals been their only source, with pure elements left over, the same cells would give 1.84 J/m², or less if those elements reacted in turn"]}, "run_times": ["structure search with the learned potential PET-MAD (122 atoms): 1,193 s on 16 vCPUs (AMD EPYC).", "r²SCAN relaxation in our DFT code (122 atoms): 360 s on 16 vCPUs (Intel Xeon).", "r²SCAN single point in our DFT code (122 atoms): 421 s on 16 vCPUs (AMD EPYC)."]}